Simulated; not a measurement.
{"formula": "YSi3", "space_group": "I4/mmm", "property": "surface energy and work function", "of": {"face": "(1 1 0)", "termination": "half a plane of YSi2, with Si at 1.68 Å beneath it as cut"}, "method": {"name": "r²SCAN on a slab", "program": "dft", "known_error": "In our r²SCAN tests, work functions were 0.2 eV too low on average and up to 0.7 (37 faces of 16 crystals), and five elements' mean surface energies within 21% of measurement; compounds' are untested."}, "notes": ["The surface stress is rough: in our test on one face of a metal, it went from 0.8 to 1.9 N/m with the mesh and the thickness.", "The cut leaves half of one plane on each side, and a face that ends in a whole plane can have very different values.", "The cut breaks 28.9 Y–Si (3.01 to 3.26 Å) and 14.4 Si–Si (2.56 to 2.70 Å) bonds per nm², for the two new faces together.", "The slab is bare and stoichiometric. A learned potential (PET-OMat) chose its cut and starting positions, from which r²SCAN relaxed it. A reconstruction may have been missed, and no other thickness was tried.", "The remaining notes are on the crystal's structure and ground state.", "A real form can lie above another if it is made at high pressure or temperature. DFT can also misrank two forms, as r²SCAN puts rutile above anatase, and hcp Co above bcc."], "caution": "The crystal's structure or ground state is in some doubt; see the notes after the results.", "values": {"surface_energy_J_per_m2": 1.1, "work_function_eV": 3.91, "tensile_surface_stress_averaged_over_directions_N_per_m": 1.2, "outer_atoms_move_out_from_slab_middle_A": {"Si": {"least": -0.12, "greatest": 0.01}, "Y": -0.28}}, "structure": {"cell": {"a": 7.213, "c": 10.865}, "sites": [["Y", "4d", 0, 0.5, 0.25], ["Y", "4e", 0, 0, 0.1707], ["Si", "8i", 0.3287, 0, 0], ["Si", "16m", 0.187, 0.187, 0.3896]], "relaxed_in": "r²SCAN", "starting_structure": "a calculated one from the Materials Project", "slab": {"atoms": 32, "thickness_A": 10.2, "surface_cell": {"a": 7.45, "b": 7.45, "gamma": 93.6}}}, "ground_state": {"method": "r²SCAN", "program": "dft", "energy_above_hull_meV_per_atom": 161, "magnetic_order": "none"}, "notes_on_the_results": {"notes": ["Another cut of this face gives 1.02 J/m², as the mean of its two sides.", "The remaining notes are on the crystal's structure and ground state.", "Another structure of this formula, one built by analogy with a form of YGe₃, in space group Cmcm, lies 19 meV per atom below the crystal."]}, "run_times": {"this_property": ["The learned potential PET-OMat, first guess at the structure, which DFT may not use (16 atoms): 7 s on 4 vCPUs (Intel Xeon).", "The learned potential PET-OMat, screening and relaxations of candidate slabs, 4 runs (at most 112 atoms): from 54 s (1 face) to 2.6 min (12 faces) on 16 vCPUs, summing to 6.3 min.", "r²SCAN relaxation in a fixed cell, 6 runs (cell with vacuum): from 17 s (32 atoms, 25 k-points, 5 steps) to 47 s (64 atoms, 15 k-points, 6 steps) on 16 vCPUs (AMD EPYC), summing to 2.5 min.", "r²SCAN single point, 10 runs: from 17 s (16 atoms, 768 k-points) to 65 s (32 atoms, 440 k-points) on 16 vCPUs (AMD EPYC), summing to 4.9 min.", "Together these used 3.7 vCPU-hours.", "These runs were for 6 cuts of its faces together."]}}